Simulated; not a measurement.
{"formula": "Cu(NH3)2Br", "space_group": "C2/c", "property": "dielectric response", "method": {"name": "r²SCAN perturbation theory for the field, and r²SCAN+rVV10 finite displacements for the vibrations, at 0 K", "program": "dft", "known_error": "In our tests against measurements, in r²SCAN, electronic permittivities under 5, in transition metals' compounds, were typically 10% off (4 crystals), and static ones under 20 were 4% off (85, mostly measured at room temperature), but no tested crystal was molecular or hydrogen-bonded."}, "notes": ["Harmonic stretches of bonds to H lie several per cent above the real ones.", "Our six compounds of Cu had electronic permittivities 15 to 38% too high.", "Any group that turns in the real crystal, and would add to the static permittivity, is held here in one orientation.", "The indices and the reflectance, at normal incidence, hold well below the gap and above the vibrations, and the polarisability is by Clausius and Mossotti's relation. A single permittivity is a mean over directions, and the single index and the reflectance follow from the mean electronic permittivity. The principal indices are listed lowest first, and the birefringence is their spread.", "Tensors have x along a and y in the plane of a and b, and a Born tensor is that of the atom at its site's listed position, with a row for each direction of the field. An element's sites are numbered in the structure's order.", "The listed frequencies are harmonic, at Γ and transverse, with each degenerate set given once. Stability away from Γ wasn't calculated.", "The remaining notes are on the crystal's structure and ground state.", "r²SCAN+rVV10 puts Cu's and Ag's filled d levels too high, so such a compound's gap is typically 0.6 to 1.1 eV too narrow, and can close."], "values": {"static_permittivity": 5.86, "electronic_permittivity": 3.25, "ionic_permittivity": 2.61, "refractive_index": 1.8, "principal_refractive_indices": [1.708, 1.762, 1.93], "birefringence": 0.221, "reflectance_below_the_gap": 0.082, "electronic_polarisability_Å3_per_formula_unit": 11.1, "static_permittivity_tensor": [[6.18, 0, 0.22], [0, 5.77, 0], [0.22, 0, 5.63]], "electronic_permittivity_tensor": [[3.23, 0, -0.25], [0, 2.92, 0], [-0.25, 0, 3.6]], "born_charges_e": [{"site": "Cu", "mean": 0.83, "tensor": [[0.88, -0.01, 0.02], [-0.03, 0.72, 0.01], [0.02, 0.03, 0.88]]}, {"site": "N", "mean": -0.93, "tensor": [[-0.9, 0.01, 0.19], [0.02, -0.73, -0.1], [0.18, -0.09, -1.17]]}, {"site": "H1", "mean": 0.35, "tensor": [[0.34, -0.11, 0], [-0.19, 0.52, 0.1], [-0.03, 0.13, 0.2]]}, {"site": "H2", "mean": 0.42, "tensor": [[0.2, 0.01, 0.12], [0.01, 0.23, 0.03], [0.05, -0.13, 0.83]]}, {"site": "H3", "mean": 0.41, "tensor": [[0.64, -0.06, -0.35], [0.03, 0.19, 0.02], [-0.26, 0.13, 0.4]]}, {"site": "Br", "mean": -1.33, "tensor": [[-1.43, 0, 0.05], [0, -1.13, 0], [0.08, 0, -1.42]]}], "infrared_active_frequencies_cm-1": [65, 67, 73, 79, 87, 101, 174, 177, 223, 224, 267, 274, 560, 566, 709, 736, 760, 792, 1261, 1282, 1607, 1628, 1639, 1642, 3276, 3292, 3344, 3349, 3406, 3424], "permittivity_that_each_adds": [0.85, 0.85, 0.02, 0.02, 0.01, 0.37, 0.12, 0.02, 0.13, 0.01, 0.01, 0.01, 0.0, 0.0, 0.06, 0.0, 0.05, 0.0, 0.01, 0.02, 0.0, 0.0, 0.0, 0.0, 0.01, 0.0, 0.03, 0.0, 0.01, 0.01], "other_optical_frequencies_cm-1": [51, 62, 74, 114, 133, 183, 186, 260, 269, 475, 486, 673, 695, 718, 737, 1285, 1294, 1625, 1635, 1644, 1647, 3281, 3304, 3345, 3350, 3406, 3407], "highest_polar_longitudinal_frequency_cm-1": 3434}, "structure": {"cell": {"a": 6.652, "b": 12.671, "c": 5.655, "beta": 114.31}, "sites": [["Cu", "4a", 0, 0, 0], ["N", "8f", 0.1731, 0.1236, 0.0924], ["H", "8f", 0.0856, 0.1915, 0.0773], ["H", "8f", 0.216, 0.3806, 0.7172], ["H", "8f", 0.2383, 0.3689, 1.0181], ["Br", "4e", 0, 0.3701, 0.25]], "relaxed_in": "r²SCAN+rVV10", "starting_structure": "a measured one from the Crystallography Open Database"}, "ground_state": {"method": "r²SCAN+rVV10", "program": "dft", "energy_above_hull_meV_per_atom": 21, "magnetic_order": "none"}, "notes_on_the_results": {"notes": ["Of the 2.61 that the ions add to the mean permittivity, 0.85 comes from the vibration at 65 cm⁻¹ (kinetic energy 48% Br and 45% Cu), 0.85 from that at 67 cm⁻¹ (47% Cu and 46% Br) and 0.37 from that at 101 cm⁻¹ (54% Cu and 45% Br). The polar vibrations' mean frequency, weighted by what each adds and taken over inverse squares, is 77 cm⁻¹.", "The lowest optical vibration's kinetic energy is 71% Br and 22% N, and the highest one's 92% H.", "The structure's symmetry forbids piezoelectricity."]}, "run_times": {"this_property": ["r²SCAN+rVV10 finite-difference Γ-point phonons with their ground state (20 atoms, 80 k-points): 2.6 min on 16 vCPUs (Intel Xeon).", "r²SCAN DFPT permittivity and Born charges with their ground state (20 atoms, 80 k-points, further k-points of its own for the field's response): 22 s on 16 vCPUs (AMD EPYC).", "Together these used 47 vCPU-minutes."]}}